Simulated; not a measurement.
{"series": "The resistance of the Σ67 (776)[1-10] symmetric tilt boundary in cubic conductors", "what_changes": "the conductor, and with it any crystal structure and the boundary's lowest form, such as which element lies on its plane", "about": "These values are gathered from the members' own records, and the series may have further members that aren't given here. A pair of members is compared in the methods that have both. The methods disagree on it if two put it in opposite orders, each by more than any stated margin, and it's otherwise too close to tell if one is within that margin. Signs are counted likewise. A percentage is null where the mean size is within the margin. Agreement between methods doesn't show that they're right.", "quantities": [{"quantity": "the specific resistance at 300 K, in fΩ m²", "methods_and_checks": [{"for": ["Mo (bcc)"], "about": "Landauer transmission from plane-wave DFT, in r²SCAN, PBEsol and LAK (the meta-GGA of Lebeda, Aschebrock and Kümmel), across one flat, ordered boundary that r²SCAN relaxed from potentials' proposals. The resistance leaves out the perfect crystals' ballistic one. This method missed its lab check. As a share of what measured polycrystals show for each boundary crossed, which is itself uncertain by up to twofold, the median resistance of clean coincidence boundaries was about 90% in Al, 20% in Cu and 20% in Ni. Against less certain measurements it was about 50% in Au and 80% in Mo. Aluminium's coherent twin resisted 9 times as much as in its one measurement, in each of two programs. Earlier studies by this method missed too, as real boundaries in bulk metals resisted more than the calculated ones."}, {"for": ["Ta (bcc)", "W (bcc)"], "about": "Landauer transmission from plane-wave DFT, in r²SCAN, PBEsol, LAK (the meta-GGA of Lebeda, Aschebrock and Kümmel) and PBEsol+SOC (with spin–orbit coupling), across one flat, ordered boundary that r²SCAN relaxed from potentials' proposals. The resistance leaves out the perfect crystals' ballistic one. This method missed its lab check. As a share of what measured polycrystals show for each boundary crossed, which is itself uncertain by up to twofold, the median resistance of clean coincidence boundaries was about 90% in Al, 20% in Cu and 20% in Ni. Against less certain measurements it was about 50% in Au and 80% in Mo. Aluminium's coherent twin resisted 9 times as much as in its one measurement, in each of two programs. Earlier studies by this method missed too, as real boundaries in bulk metals resisted more than the calculated ones."}], "members": [{"member": "Mo (bcc)", "note": "In the transmission's longer slab r²SCAN leaves a force of 0.14 eV/Å on a relaxed atom.", "r²SCAN": 0.779, "PBEsol": 0.745, "LAK": 0.823}, {"member": "Ta (bcc)", "note": "The bicrystal in which it was searched was distorted even in its grains' middles, so thicker grains may have another form. In the transmission's longer slab r²SCAN leaves a force of 0.14 eV/Å on a relaxed atom.", "r²SCAN": 0.899, "PBEsol": 0.835, "LAK": 0.994, "PBEsol+SOC": 0.845}, {"member": "W (bcc)", "note": "In the transmission's longer slab r²SCAN leaves a force of 0.13 eV/Å on a relaxed atom.", "r²SCAN": 1.46, "PBEsol": 1.32, "LAK": 1.73, "PBEsol+SOC": 1.53}], "agreement": {"margin": 0.02, "all methods": {"on_each_member's_sign": {"agree": 3, "disagree": 0}, "on_each_pair's_order": {"agree": 3, "disagree": 0}}, "PBEsol against r²SCAN": {"on_each_member's_sign": {"agree": 3, "disagree": 0}, "on_each_pair's_order": {"agree": 3, "disagree": 0}, "mean_difference": -0.0793, "mean_absolute_difference_as_percent_of_the_mean_size": 7.6, "mean_absolute_difference_in_changes_between_members_as_percent_of_their_mean_size": 15.6}, "LAK against r²SCAN": {"on_each_member's_sign": {"agree": 3, "disagree": 0}, "on_each_pair's_order": {"agree": 3, "disagree": 0}, "mean_difference": 0.136, "mean_absolute_difference_as_percent_of_the_mean_size": 13.0, "mean_absolute_difference_in_changes_between_members_as_percent_of_their_mean_size": 33.2}, "PBEsol+SOC against r²SCAN": {"on_each_member's_sign": {"agree": 2, "disagree": 0}, "on_each_pair's_order": {"agree": 1, "disagree": 0}, "mean_difference": 0.008, "mean_absolute_difference_as_percent_of_the_mean_size": 5.3, "mean_absolute_difference_in_changes_between_members_as_percent_of_their_mean_size": 22.1}}}]}